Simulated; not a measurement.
{"formula": "LaIr2Zn2B", "space_group": "P4/mmm", "property": "electric field gradients and quadrupole couplings", "method": {"name": "r²SCAN", "program": "dft", "known_error": "These runs use's own PAW data, which differ from the ground state's."}, "notes": ["The gradients are for atoms at rest. Vzz is the tensor's principal value of largest size. A coupling is the size of eQVzz/h, for the isotope's tabulated quadrupole moment Q (Stone, IAEA, INDC(NDS)-0833, 2021).", "Spin–orbit coupling is left out, which can move the gradients at and beside Ir. In our tests it moved some heavy elements' by next to nothing, and Bi's in Bi₂Se₃ by over half."], "caution": "Some of these results are doubtful; see the notes after them.", "values": {"sites": {"La": {"Vzz_1e21_V_per_m2": -13.1, "asymmetry": 0.0, "isotope": "139La", "quadrupole_coupling_size_MHz": 65.3, "highest_NQR_line_MHz": 14.0}, "Ir": {"Vzz_1e21_V_per_m2": -18.6, "asymmetry": 0.54, "Vzz_axis": "at right angles to c (towards a neighbouring B)", "isotope": "191Ir", "quadrupole_coupling_size_MHz": 367, "highest_NQR_line_MHz": 192}, "Zn": {"Vzz_1e21_V_per_m2": -5.02, "asymmetry": 0.0, "isotope": "67Zn", "quadrupole_coupling_size_MHz": 14.8, "highest_NQR_line_MHz": 4.44}, "B": {"Vzz_1e21_V_per_m2": 1.81, "asymmetry": 0.0, "isotope": "11B", "quadrupole_coupling_size_MHz": 1.78, "highest_NQR_line_MHz": 0.889}}}, "structure": {"cell": {"a": 4.146, "c": 5.736}, "sites": [["La", "1a", 0, 0, 0], ["Ir", "2e", 0, 0.5, 0.5], ["Zn", "2h", 0.5, 0.5, 0.2209], ["B", "1b", 0, 0, 0.5]], "relaxed_in": "r²SCAN", "starting_structure": "a calculated one from the Alexandria database"}, "ground_state": {"method": "r²SCAN", "program": "dft", "energy_above_hull_meV_per_atom": 23, "magnetic_order": "none"}, "notes_on_the_results": {"notes": ["By Löwdin's projections in the DFT code, Ir's d orbitals hold 8.08 electrons, and dxy + dx²−y² − (dxz + dyz)/2 − dz² is +0.43, with z along the axis of Vzz. These counts move charge from anions to cations, so they compare only between sites with like neighbours, and to about 0.03 electron. A positive imbalance makes Vzz more positive, but uneven p orbitals, which aren't counted, often outweigh it.", "The gradient at Ir is less sure than the known error says.", "At La, Zn and B, a coarser mesh of k-points may change the gradient by up to a quarter, or by 0.04 × 10²¹ V/m² where it is small."]}, "run_times": {"this_property": ["r²SCAN single point with electric field gradients (6 atoms, 3,920 k-points): 34 s on 4 vCPUs (Intel Xeon).", "r²SCAN single point with electric field gradients on a coarser k-mesh as a check (6 atoms, 1,936 k-points): 23 s on 4 vCPUs (Intel Xeon).", "r²SCAN single point (6 atoms, 864 k-points): 16 s on 4 vCPUs (AMD EPYC).", "Together these used 4.9 vCPU-minutes."]}}